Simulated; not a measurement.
{"title": "On HfF₄(100), one Hf atom takes 3 I in exchange for the surface's halide", "sort": "ligand exchange", "process": "A model of a step in thermal atomic layer etching. Materials and reagents are varied systematically, so this pair needn't be a known or workable etch.", "surface": "HfF₄(100). The reacting atom is one of the top Hf atoms, chosen for its low coordination. It starts with 6 F as neighbours, of which 1 F is terminal.", "notation": "Each energy is that of its equation's right side less the left, so it's negative where energy is released. What isn't in square brackets is a gas.", "series": [{"series": "On fluorides and fluorinated surfaces, a metal atom takes 3 I in exchange for the surface's halide", "what_changes": "the surface", "here": "HfF₄(100)"}, {"series": "On surfaces of HfF₄, a metal atom takes 3 I in exchange for the surface's halide", "what_changes": "the face or the site", "here": "HfF₄(100)"}, {"series": "On HfF₄(100), one Hf atom takes 3 of an anionic ligand in exchange for the surface's halide", "what_changes": "the ligand", "here": "I"}, {"series": "On HfF₄(100), one Hf atom takes one I after another", "what_changes": "their number", "here": 3}], "method": {"slab": "The slab was cut from the crystal, at r²SCAN+rVV10's lattice, as a stoichiometric and nonpolar one whose ending the learned potential PET-MAD chose. Both its sides were relaxed in r²SCAN+rVV10 before its lowest atoms were held. For this record DFT relaxed all but the 54 held atoms of the slab's 160 (Hf₃₂F₁₂₈), in a periodic cell of 12.51 by 12.51 Å at 104° (1.52 nm²) that is 32.5 Å high.", "dft": "Plane-wave PAW DFT in our DFT code, with a cutoff of 570 eV (around which the plane waves fade out), the Γ point alone, Gaussian smearing of 0.02 eV and a dipole correction. Each gas is one molecule in a box, at the same cutoff. Structures were converged on r²SCAN+rVV10's own forces, to 0.03 eV/Å unless a doubt says otherwise, by our optimiser, in which a learned potential only chooses the next point. Each energy is then a single point with a search for lower electronic states, magnetic ones included. The values in HSE06-D3(BJ), rev-vdW-DF2, RPBE and ωB97M-V are such single points on r²SCAN+rVV10's structures, and not those methods' own minima or saddles. RPBE has no dispersion term, so can put a state that dispersion binds, as it does a large adsorbed molecule, far too high.", "search": "Each changed surface was searched with the potential PET-MAD-S 1.6, learned from r²SCAN without spin, with D3(BJ) added, in 432 to 480 relaxations from random starts, short hot dynamics, ligands placed anew and hops of anions. Only forms in which every ligand is whole and bonded to the reacting atom, and no other metal atom has moved by over 1.6 Å, were counted. Those counts include a deeper search, from new starts and with more moves of anions, for the surface with 2 I on its Hf atom and 2 F fewer, the surface with 3 I on its Hf atom and 3 F fewer and the surface without its Hf atom and 4 F. The vacancy was also searched without the limit on moves, which gained 0.1 eV at most. Molecules' shapes and spins were searched with the learned potential OrbMol-v2. DFT relaxed the lowest one or few of each, and its own lowest is given. A lower form may exist.", "crystal": "The bulk crystal is HfF₄ in the space group C2/c, relaxed in r²SCAN+rVV10, with a 3×3×4 mesh of k-points."}, "known_errors": ["This sort missed our check against the temperatures at which chlorosilanes and TiCl₄ begin to etch fluoride powders, which tests only an order. Over 17 cases, the energy of an atom's whole removal from one flat face in r²SCAN+rVV10 put 28 of 38 like pairs (74%) in the measured order, where the mark was 75% and chance gives 50%. Those cases rest on seven slabs, and no other ligand or sort of surface was tested.", "A search with twice the effort and another seed led DFT to a form of one of the changed surfaces over 0.1 eV lower in 11 of 46 repeated cases (by up to 1.33 eV). Those repeats were made without any deeper search. On halides, slabs with 1.5 to 2.1 times the atoms changed 12 cases' energies by 0.076 eV on average (2.1% of their mean size), and by at most 0.22. VASP, on the same structures and where it found the same total moments, changed 26 cases' energies by 0.035 eV on average (1.3% of their mean size), and by at most 0.18. A finer k-mesh changed 24 cases' energies by 0.007 eV on average (0.2% of their mean size), and by at most 0.08.", "With two or more ligands on the atom, one search alone can miss a far lower form. ", "Molecules and crystals passed our check of the changes between like cases, against measured or tabulated enthalpies, which include the vibrations that these energies lack. r²SCAN+rVV10's mean errors, with their shares of the enthalpies' mean size, were 0.17 eV (5%) for 19 sublimations of halides, 0.10 eV (9%) for 13 gaseous dimers and adducts, 0.31 eV (33%) for 9 gas reactions that each exchange two to four F for Cl (half of it from InF₃ alone) and 0.33 eV (35%) for 4 reactions that form gaseous acetylacetonates. In the first two groups its values mostly lie above the enthalpies. On r²SCAN+rVV10's structures the four shares were 4, 8, 50 and 52% in HSE06-D3(BJ); 11, 10, 39 and 46% in rev-vdW-DF2; 43, 42, 41 and 53% in RPBE; 4, 5, 35 and 24% in ωB97M-V.", "Energies are electronic ones, extrapolated to no smearing, with no zero-point, thermal or entropy terms and no spin–orbit coupling. They hold for this slab and coverage, and the slab's size wasn't varied for this case.", "These are differences between minima. No barrier was calculated, nor any decomposition of the ligands, and each gas is the one written molecule, though some would condense or form larger ones."], "values": [{"quantity": "energy to take up the last ligand from its acid", "definition": "[the surface with 2 I on its Hf atom and 2 F fewer] + HI → [the surface with 3 I on its Hf atom and 3 F fewer] + HF", "eV": {"r²SCAN+rVV10": 1.0, "HSE06-D3(BJ)": 0.73, "rev-vdW-DF2": 0.99, "RPBE": 1.22, "ωB97M-V": 0.95}, "agreement": "The 4 methods with dispersion agree on the sign, and span 0.27 eV, or 27% of r²SCAN+rVV10's value. RPBE, without dispersion, has the same sign as r²SCAN+rVV10."}, {"quantity": "energy for the atom to leave with its ligands", "definition": "[the surface with 3 I on its Hf atom and 3 F fewer] → [the surface without its Hf atom and 4 F] + HfFI₃", "eV": {"r²SCAN+rVV10": 2.77, "HSE06-D3(BJ)": 2.63, "rev-vdW-DF2": 1.77, "RPBE": -0.99, "ωB97M-V": 2.98}, "agreement": "The 4 methods with dispersion agree on the sign, and span 1.21 eV, or 44% of r²SCAN+rVV10's value. RPBE, without dispersion, has the opposite sign to r²SCAN+rVV10."}, {"quantity": "energy for the atom to leave as its plain halide", "definition": "[the starting surface] → [the surface without its Hf atom and 4 F] + HfF₄", "eV": {"r²SCAN+rVV10": 3.65, "HSE06-D3(BJ)": 3.23, "rev-vdW-DF2": 2.69, "RPBE": 0.81, "ωB97M-V": 3.69}, "agreement": "The 4 methods with dispersion agree on the sign, and span 1.00 eV, or 27% of r²SCAN+rVV10's value. RPBE, without dispersion, has the same sign as r²SCAN+rVV10."}, {"quantity": "energy of the whole removal from this site", "definition": "[the starting surface] + 3 HI → [the surface without its Hf atom and 4 F] + HfFI₃ + 3 HF", "eV": {"r²SCAN+rVV10": 4.62, "HSE06-D3(BJ)": 3.88, "rev-vdW-DF2": 3.78, "RPBE": 1.9, "ωB97M-V": 4.7}, "agreement": "The 4 methods with dispersion agree on the sign, and span 0.92 eV, or 20% of r²SCAN+rVV10's value. RPBE, without dispersion, has the same sign as r²SCAN+rVV10."}, {"quantity": "energy of the whole removal from the bulk crystal", "definition": "[one Hf atom's share of the bulk crystal] + 3 HI → HfFI₃ + 3 HF", "eV": {"r²SCAN+rVV10": 3.7, "HSE06-D3(BJ)": 3.03, "rev-vdW-DF2": 3.06, "RPBE": 1.58, "ωB97M-V": 3.78}, "agreement": "The 4 methods with dispersion agree on the sign, and span 0.75 eV, or 20% of r²SCAN+rVV10's value. RPBE, without dispersion, has the same sign as r²SCAN+rVV10."}, {"quantity": "energy to take up the last ligand from another reagent", "definition": "[the surface with 2 I on its Hf atom and 2 F fewer] + SiI₄ → [the surface with 3 I on its Hf atom and 3 F fewer] + SiFI₃", "eV": {"r²SCAN+rVV10": 0.43, "HSE06-D3(BJ)": 0.36, "rev-vdW-DF2": 0.49, "RPBE": 0.74, "ωB97M-V": 0.37}, "agreement": "The 4 methods with dispersion agree on the sign, and span 0.13 eV, or 30% of r²SCAN+rVV10's value. RPBE, without dispersion, has the same sign as r²SCAN+rVV10."}, {"quantity": "energy of the whole removal from this site by that reagent", "definition": "[the starting surface] + 3 SiI₄ → [the surface without its Hf atom and 4 F] + HfFI₃ + 3 SiFI₃", "eV": {"r²SCAN+rVV10": 2.91, "HSE06-D3(BJ)": 2.76, "rev-vdW-DF2": 2.28, "RPBE": 0.45, "ωB97M-V": 2.97}, "agreement": "The 4 methods with dispersion agree on the sign, and span 0.69 eV, or 24% of r²SCAN+rVV10's value. RPBE, without dispersion, has the same sign as r²SCAN+rVV10."}], "notes": ["In the search for the surface with 2 I on its Hf atom and 2 F fewer, the learned potential met a form 0.19 eV below its own lowest, in which a ligand was no longer bonded to the reacting atom, and which DFT didn't calculate. That form was passed over, so the state may be metastable.", "In the search for the surface with 3 I on its Hf atom and 3 F fewer, the learned potential met a form 0.71 eV below its own lowest, in which a ligand broke up or bonded to another atom than a metal's, and which DFT didn't calculate. That potential is unreliable where electrons pass to such a metal: it put a hydride on ZrF₄ 2.2 eV lower with its H moved to an F, which in r²SCAN+rVV10 is 2.7 eV higher.", "With 3 I, a form with a ligand on a neighbouring atom may lie lower.", "With 3 I, a ligand is mainly bonded to a neighbouring Hf atom."], "states": {"about": "All of these are r²SCAN+rVV10's, unless a key names another method. An atom's number is its place in the cell, and a bonded neighbour is any atom within about 1.3 times the sum of the covalent radii. A slab's gap and edges are those of the whole thin slab at its k-points, surface states and underside included, so they aren't the material's own. Where a molecule has no bound empty level, its LUMO is a state of its box. The dipole is the whole cell's, and is positive where its positive end is on top. Numbers differ from state to state. Positions are those of the reacting atom, its ligands and their bonded neighbours, or of the atoms around a vacancy, with the vacuum along +z.", "each": [{"state": "the starting surface", "formula": "Hf₃₂F₁₂₈", "bonded_neighbours_Å": {"Hf30": "F148 1.87, F128 2.01, F134 2.02, F117 2.02, F139 2.04, F109 2.11"}, "bonds_that_tie_it_to_the_surface_Å": {"Hf30": [2.01, 2.02, 2.02, 2.04, 2.11]}, "bader_charges_e": {"Hf30": 2.91}, "gap_eV": {"r²SCAN+rVV10": 6.05, "HSE06-D3(BJ)": 7.61}, "band_edges_from_the_vacuum_eV": {"r²SCAN+rVV10": {"highest_filled": -10.83, "lowest_empty": -4.78}, "HSE06-D3(BJ)": {"highest_filled": -11.99, "lowest_empty": -4.38}}, "dipole_e_Å": 0.0, "positions_Å": "Hf30 4.20 6.51 17.83; F109 5.38 6.00 16.17; F117 4.10 4.52 18.15; F128 5.95 7.34 18.35; F134 3.69 8.34 17.14; F139 2.76 6.08 16.46; F148 3.32 6.80 19.46"}, {"state": "the surface with 2 I on its Hf atom and 2 F fewer", "formula": "Hf₃₂I₂F₁₂₆", "other_starts_relaxed_by_dft_lie_higher_by_eV": [0.0, 0.12, 0.28], "bonded_neighbours_Å": {"Hf30": "F132 2.07, F116 2.07, F146 2.09, F137 2.10, F126 2.12, I160 2.68, I159 3.09"}, "bonds_that_tie_it_to_the_surface_Å": {"Hf30": [2.07, 2.07, 2.09, 2.1, 2.12]}, "ligands'_bonds_to_metal_atoms_Å": ["I: I159–Hf21 3.03, I159–Hf30 3.09", "I: I160–Hf30 2.68"], "rise_from_its_starting_place_Å": 0.0, "bader_charges_e": {"Hf30": 2.67, "I159": -0.53, "I160": -0.46, "sum over the ligands": -1.0}, "gap_eV": {"r²SCAN+rVV10": 2.93, "HSE06-D3(BJ)": 3.77}, "dipole_e_Å": 0.13}, {"state": "the surface with 3 I on its Hf atom and 3 F fewer", "formula": "Hf₃₂I₃F₁₂₅", "other_starts_relaxed_by_dft_lie_higher_by_eV": [0.15], "bonded_neighbours_Å": {"Hf30": "F131 2.06, F136 2.09, F116 2.13, F145 2.16, I158 2.71, I160 2.78, I159 3.34"}, "bonds_that_tie_it_to_the_surface_Å": {"Hf30": [2.06, 2.09, 2.13, 2.16]}, "ligands'_bonds_to_metal_atoms_Å": ["I: I158–Hf30 2.71", "I: I159–Hf21 2.78, I159–Hf30 3.34", "I: I160–Hf30 2.78"], "rise_from_its_starting_place_Å": 0.13, "bader_charges_e": {"Hf30": 2.55, "I158": -0.48, "I159": -0.53, "I160": -0.52, "sum over the ligands": -1.52}, "gap_eV": {"r²SCAN+rVV10": 2.73, "HSE06-D3(BJ)": 3.58}, "band_edges_from_the_vacuum_eV": {"r²SCAN+rVV10": {"highest_filled": -7.33, "lowest_empty": -4.6}, "HSE06-D3(BJ)": {"highest_filled": -7.76, "lowest_empty": -4.18}}, "dipole_e_Å": 0.15, "positions_Å": "Hf21 7.84 8.74 17.84; Hf30 4.11 6.48 17.96; F116 3.46 4.47 18.20; F131 3.64 8.28 17.07; F136 2.82 6.02 16.38; F145 5.34 6.07 16.25; I158 2.20 6.89 19.85; I159 5.55 9.15 19.37; I160 6.26 5.37 19.33"}, {"state": "HI", "formula": "HI", "bonded_neighbours_Å": {"H1": "I2 1.61"}, "bader_charges_e": {"H1": -0.06, "I2": 0.06}}, {"state": "HF", "formula": "HF", "bonded_neighbours_Å": {"H1": "F2 0.92"}, "bader_charges_e": {"H1": 0.72, "F2": -0.72}}, {"state": "the surface without its Hf atom and 4 F", "formula": "Hf₃₁F₁₂₄", "other_starts_relaxed_by_dft_lie_higher_by_eV": [0.05, 0.13, 0.31], "bonded_neighbours_Å": {"F136": "Hf30 1.91", "F115": "Hf24 1.88", "Hf21": "F126 1.88, F138 1.89, F108 2.01, F109 2.11, F125 2.13, F112 2.14", "Hf24": "F115 1.88, F140 1.89, F141 2.03, F116 2.07, F121 2.11, F130 2.13", "Hf29": "F143 1.86, F129 2.03, F123 2.05, F128 2.06, F127 2.06, F137 2.08", "Hf22": "F52 2.02, F50 2.03, F112 2.04, F53 2.04, F45 2.08, F118 2.08, F111 2.09", "F126": "Hf21 1.88", "Hf25": "F139 1.88, F131 1.91, F122 2.13, F141 2.14, F117 2.15, F114 2.16, F108 2.20"}, "gap_eV": {"r²SCAN+rVV10": 5.8, "HSE06-D3(BJ)": 7.39}, "dipole_e_Å": -0.1, "positions_Å": "Hf21 -1.84 -3.47 17.81; Hf22 -2.16 -6.42 15.01; Hf24 2.93 2.53 17.92; Hf25 -0.41 0.39 17.89; Hf29 2.57 10.26 16.90; F115 2.97 4.06 19.01; F126 -1.27 -4.56 19.22; F136 2.88 6.15 16.21"}, {"state": "HfFI₃", "formula": "HfI₃F", "bonded_neighbours_Å": {"Hf1": "F2 1.86, I4 2.67, I3 2.67, I5 2.67"}, "bader_charges_e": {"Hf1": 2.22, "F2": -0.67, "I3": -0.52, "I4": -0.52, "I5": -0.52}, "homo_lumo_gap_eV": {"r²SCAN+rVV10": 4.15, "HSE06-D3(BJ)": 4.79}, "positions_Å": "Hf1 8.84 8.14 8.92; F2 9.76 9.72 9.28; I3 9.36 7.44 6.39; I4 9.71 6.26 10.61; I5 6.23 8.58 9.26"}, {"state": "HfF₄", "formula": "HfF₄", "bonded_neighbours_Å": {"Hf1": "F5 1.89, F2 1.89, F4 1.89, F3 1.89"}, "bader_charges_e": {"Hf1": 2.78, "F5": -0.69}}, {"state": "SiI₄", "formula": "SiI₄", "bonded_neighbours_Å": {"Si1": "I5 2.44, I3 2.44, I2 2.44, I4 2.44"}, "bader_charges_e": {"Si1": 2.04, "I5": -0.51}}, {"state": "SiFI₃", "formula": "SiI₃F", "bonded_neighbours_Å": {"Si1": "F2 1.58, I5 2.42, I3 2.42, I4 2.42"}, "bader_charges_e": {"Si1": 2.5, "F2": -0.87, "I5": -0.54}}]}, "run_times": ["r²SCAN+rVV10 relaxation in our DFT code, with the learned potential PET-MAD choosing the steps, 15 runs (155 to 160 atoms): 59 to 259 s each on 16 vCPUs (AMD EPYC, Intel Xeon).", "r²SCAN+rVV10 single point in our DFT code, with a search for lower electronic states, 15 runs (155 to 160 atoms): 144 to 399 s each on 16 vCPUs (AMD EPYC, Intel Xeon).", "search for low forms with the learned potential PET-MAD and D3(BJ), 7 runs (155 to 160 atoms): 1,286 to 5,680 s each on 16 vCPUs (AMD EPYC, Intel Xeon).", "search for low forms with the learned potential PET-MAD and D3(BJ), 3 runs (155 to 160 atoms): 2,916 to 3,122 s each on 32 vCPUs (AMD EPYC).", "rev-vdW-DF2 single point in our DFT code, with a search for lower electronic states, 5 runs (155 to 160 atoms): 68 to 238 s each on 16 vCPUs (AMD EPYC, Intel Xeon).", "RPBE single point in our DFT code, with a search for lower electronic states, 5 runs (155 to 160 atoms): 55 to 81 s each on 16 vCPUs (AMD EPYC).", "HSE06-D3(BJ) single point in our DFT code, with a search for lower electronic states, 4 runs (155 to 160 atoms): 23 to 29 s each on one H200.", "ωB97M-V single point in our DFT code, with a search for lower electronic states, 4 runs (155 to 160 atoms): 66 to 75 s each on one H200.", "search for a molecule's low forms with the learned potential OrbMol-v2, 6 runs (2 to 5 atoms): 9 to 16 s each on 8 vCPUs (AMD EPYC, Intel Xeon).", "r²SCAN+rVV10 relaxation of a molecule in our DFT code, with the learned potential OrbMol-v2 choosing the steps, 6 runs (2 to 5 atoms): 12 to 31 s each on 16 vCPUs (AMD EPYC).", "r²SCAN+rVV10 single point of a molecule in our DFT code, with a search for lower electronic states, 6 runs (2 to 5 atoms): 32 to 91 s each on 8 vCPUs (AMD EPYC).", "rev-vdW-DF2 single point of a molecule in our DFT code, with a search for lower electronic states, 6 runs (2 to 5 atoms): 18 to 58 s each on 8 vCPUs (AMD EPYC).", "RPBE single point of a molecule in our DFT code, with a search for lower electronic states, 6 runs (2 to 5 atoms): 9 to 35 s each on 8 vCPUs (AMD EPYC).", "HSE06-D3(BJ) single point of a molecule in our DFT code, with a search for lower electronic states, 2 runs (2 atoms): 19 to 23 s each on 8 vCPUs (AMD EPYC).", "ωB97M-V single point of a molecule in our DFT code, with a search for lower electronic states, 2 runs (2 atoms): 66 to 90 s each on 8 vCPUs (AMD EPYC).", "HSE06-D3(BJ) single point in our DFT code, with a search for lower electronic states (155 atoms): 26 s on one H100.", "ωB97M-V single point in our DFT code, with a search for lower electronic states (155 atoms): 77 s on one H100.", "HSE06-D3(BJ) single point of a molecule in our DFT code, with a search for lower electronic states, 4 runs (5 atoms): 11 to 17 s each on one H200.", "ωB97M-V single point of a molecule in our DFT code, with a search for lower electronic states, 3 runs (5 atoms): 17 to 20 s each on one H200.", "ωB97M-V single point of a molecule in our DFT code, with a search for lower electronic states (5 atoms): 17 s on one H100.", "r²SCAN+rVV10 single point of the bulk crystal in our DFT code, with a search for lower electronic states (30 atoms): 32 s on 16 vCPUs (AMD EPYC).", "rev-vdW-DF2 single point of the bulk crystal in our DFT code, with a search for lower electronic states (30 atoms): 13 s on 16 vCPUs (AMD EPYC).", "RPBE single point of the bulk crystal in our DFT code, with a search for lower electronic states (30 atoms): 12 s on 16 vCPUs (AMD EPYC).", "HSE06-D3(BJ) single point of the bulk crystal in our DFT code, with a search for lower electronic states (30 atoms): 26 s on one H200.", "ωB97M-V single point of the bulk crystal in our DFT code, with a search for lower electronic states (30 atoms): 43 s on one H200."]}